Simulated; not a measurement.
{"formula": "C2H2N8O3Pb", "space_group": "C2/c", "property": "effective masses", "method": {"name": "r²SCAN+rVV10 without spin–orbit coupling or phonons, as the bare bands' conductivity masses, averaged over each edge's carriers at 300 K", "program": "The DFT code and BoltzTraP2 26.3.1", "known_error": "We have no test on bands as narrow as its holes', whose masses depend strongly on the functional, and whose real carriers often hop as small polarons, while in our tests the electrons' masses of 12 semiconductors were 8% off HSE06's."}, "notes": ["A carrier's mass is the harmonic mean over directions.", "The distance to the next band is the least at one k-point, among the states within 0.1 eV of the edge.", "Spin–orbit coupling on its heavy atoms can change the masses markedly.", "Coordinates of k are in the reciprocal axes of the conventional cell.", "The remaining notes are on the crystal's structure and ground state.", "The gap in r²SCAN+rVV10 is typically 20 to 30% too narrow, by our tests."], "structure": {"cell": {"a": 14.314, "b": 6.464, "c": 8.454, "beta": 121.34}, "sites": [["Pb", "4e", 0, 0.1003, 0.25], ["C", "8f", 0.2421, 0.2382, 0.91], ["O", "4e", 0, 0.481, 0.25], ["O", "8f", 0.0744, 0.2109, 0.0239], ["N", "8f", 0.1483, 0.1992, 0.753], ["N", "8f", 0.1708, 0.2026, 0.6185], ["N", "8f", 0.1789, 0.2428, 0.1317], ["N", "8f", 0.2252, 0.2623, 0.3148], ["H", "8f", 0.0179, 0.4258, 0.853]], "relaxed_in": "r²SCAN+rVV10", "starting_structure": "a measured one from the Crystallography Open Database"}, "values": {"electron_mass_mₑ": 2.7, "electron_masses_by_direction_mₑ": {"at 3° from c": 1.6, "at 3° from the normal to the bc plane": 3.7, "along b": 4.8}, "electron_density_of_states_mass_mₑ": 4.0, "effective_density_of_conduction_states_at_300_K_per_cm3": 2e+20, "conduction_bottom_at": "near k = (0, 0.33, 0)", "distance_to_the_next_conduction_band_eV": 0.14, "hole_mass_mₑ": 4.6, "hole_masses_by_direction_mₑ": {"at 10° from the normal to the bc plane": 2.3, "along b": 6.1, "at 10° from c": 19}, "hole_density_of_states_mass_mₑ": 9.2, "effective_density_of_valence_states_at_300_K_per_cm3": 7e+20, "valence_top_at": "zone-boundary point k = (0.5, 0.5, −0.5)", "distance_to_the_next_valence_band_eV": 0.0}, "ground_state": {"method": "r²SCAN+rVV10", "program": "dft", "energy_above_hull_meV_per_atom": 492, "magnetic_order": "none"}, "run_times": {"this_property": ["r²SCAN+rVV10 single point with band energies, 6 runs (32 atoms, 36 k-points): from 8 s (bands at 50 k-points) to 32 s (bands at 320 k-points) on 16 vCPUs, summing to 2.2 min.", "BoltzTraP2, band interpolation and Boltzmann transport (32 atoms, 5 bands, 587 irreducible k-points): 24 s on 4 vCPUs (AMD EPYC).", "Together these used 37 vCPU-minutes."]}}